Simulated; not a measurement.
{"formula": "CsKYb2P2", "space_group": "P4mm", "property": "a calculation that gave no result", "of": {"calculation": "an absorption spectrum with spin–orbit coupling", "settings": {"gap": "HSE06", "wavelength": 589, "thickness": 500}}, "method": {"name": "an absorption spectrum with spin–orbit coupling, for the crystal as relaxed in r²SCAN+rVV10", "program": "dft"}, "notes": ["The remaining notes are on the crystal's structure and ground state.", "r²SCAN binds trivalent Yb too weakly, by about 0.6 eV for each Yb atom beyond its usual error, and divalent YbCl₂ by 0.4, in our tests against measurement. It also puts Yb's filled 4f levels too high, which narrows the gap of a compound of divalent Yb or closes it.", "The ground state's two gaps alone don't show whether spin–orbit coupling has inverted the bands."], "caution": "The crystal's structure or ground state is in some doubt; see the notes after the results.", "structure": {"cell": {"a": 4.939, "c": 7.839}, "sites": [["Cs", "1a", 0, 0, 0], ["K", "1b", 0.5, 0.5, 0.2454], ["Yb", "2c", 0.5, 0, 0.6197], ["P", "1a", 0, 0, 0.4453], ["P", "1b", 0.5, 0.5, 0.8003]], "relaxed_in": "r²SCAN+rVV10", "starting_structure": "a calculated one from the Open Quantum Materials Database"}, "ground_state": {"method": "r²SCAN+rVV10", "program": "dft", "energy_above_hull_meV_per_atom": 67, "magnetic_order": "none"}, "notes_on_the_results": {"notes": ["With spin–orbit coupling r²SCAN's bands have no gap, against 0.10 eV without it, and a metal's spectrum with the coupling hasn't been set up here.", "The remaining notes are on the crystal's structure and ground state.", "In r²SCAN+rVV10, a gap as narrow as this crystal's is often half the real one, or less."]}, "run_times": {"this_calculation": ["r²SCAN single point, 3 runs (6 atoms): from 5 s (75 k-points) to 15 s (490 k-points) on 4 vCPUs (Intel Xeon), summing to 31 s.", "r²SCAN single point with band energies, 2 runs (6 atoms, 128 k-points): 11 s (bands at 13 k-points) and 31 s (bands at 74 k-points) on 4 vCPUs (Intel Xeon).", "r²SCAN+SOC single point with band energies (6 atoms, 72 k-points, with a search for the band edges over many further k-points): 23 s on 16 vCPUs (Intel Xeon).", "Together these used 11 vCPU-minutes."]}}